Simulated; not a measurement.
{"formula": "CdSe", "space_group": "P6_3mc", "property": "point defect", "of": {"defect": "Ni on Cd's site"}, "method": {"name": "r²SCAN+rVV10 supercell at one k-point, searched from several starting structures in PBEsol, corrected for its size, and set against HSE06's band edges, with the energies of the states that are stable or nearly so from a larger supercell of 96 atoms", "program": "VASP 6.6.1, with our DFT code for the band edges and the permittivity, and pydefect 0.10.1 for the correction", "known_error": "Twenty-nine levels of Ti to Cu, nearly all in tetrahedral semiconductors, were 0.2 eV from measured ones on average, but both in gaps of over 3.5 eV were 0.8 too high; formation energies were 0.5 eV off for Schottky and Frenkel pairs, nearly all in halides, and a like calculation of neutral oxygen vacancies was 0.8 eV off; those tests had no larger supercell."}, "notes": ["Charges from +4 to −2 were calculated, in a supercell of 48 atoms whose images lie 11.1 Å apart. There, at one mean-value k-point, away from Γ, VASP relaxed 36 defect structures with PBEsol, and then, with r²SCAN+rVV10, the best at each charge that the defect held. A relaxation stops, often at its first step in the second functional, once it is predicted to gain under 4 meV more in the first or 8 meV in the second, and that gain is counted. One that runs out of steps may have up to 50 meV left. The size correction (after Kumagai and Oba) uses a static permittivity of 9.4 to 9.9 by axis.", "Where Ni has a partly filled d or f shell, its levels are less sure, since r²SCAN misplaces such a shell."], "caution": "Some of these results are doubtful; see the notes after them.", "structure": {"cell": {"a": 4.317, "c": 7.042}, "sites": [["Cd", "2b", "1/3", "2/3", 0], ["Se", "2b", "1/3", "2/3", 0.3757]], "relaxed_in": "r²SCAN+rVV10", "starting_structure": "a measured one from the Crystallography Open Database"}, "values": {"host_band_gap_eV": 1.58, "stable_charges": [1, 0], "transition_levels": [{"charges": "+1/0", "above_valence_band_eV": 0.25, "below_conduction_band_eV": 1.33}], "formation_energy_with_fermi_level_at_valence_band_top_eV": {"+2": 1.21, "+1": 0.44, "0": 0.69, "-1": 2.36}, "formation_energy_with_fermi_level_in_mid_gap_eV": 0.69, "growth_for_these_energies": {"favours_the_defect": "most", "chemical_potentials_from_elements_at_0_K_eV": {"Ni": 0.0, "Cd": -0.73}, "in_equilibrium_with": ["solid NiSe from the Materials Project"]}, "unpaired_electrons": {"+1": 3, "0": 2}, "capture_of_a_carrier": {"charge_before": 1, "captures": "electron", "zero_phonon_line_eV": 1.33, "relaxation_energy_eV": 0.23, "mean_phonon_energy_meV": 20, "huang_rhys_factor": 11.5, "classical_barrier_to_nonradiative_capture_eV": 1.31, "emission_peak_if_radiative_eV": 1.1, "emission_width_at_300_K_eV": 0.26}}, "measured": ["Measured on CdSe (P63mc): defect level above the valence band 0.32 eV (for Ni, donor (0/+), substitutional on cation site).", "Measured on CdSe (P63mc): defect level above the valence band 0.3 eV (for Ni, single donor (0/+))."], "ground_state": {"method": "r²SCAN+rVV10", "program": "our DFT code", "energy_above_hull_meV_per_atom": 0, "magnetic_order": "none"}, "notes_on_the_results": {"notes": ["Aligned by the mean electrostatic potential, HSE06's valence-band top lies 0.27 eV below r²SCAN+rVV10's, and its conduction-band bottom 0.24 eV above r²SCAN+rVV10's, whose gap is 1.07 eV with the supercell's settings. Unless it is said below, a deep level stays put while those edges move, so its depth changes by that edge's shift.", "With r²SCAN+rVV10, VASP also relaxed the states that are stable or nearly so in a larger supercell, of 96 atoms whose images lie 14.1 Å apart, and corrected them likewise. That changed their energies by −0.02 eV at +1, +0.04 eV at 0 and −0.01 eV at −1. The results include those changes, while the structures, the relaxation that follows a capture and any other state's energy are the first cell's. Counting from the valence-band top, the first cell alone gave (+1/0) at 0.20 eV.", "No negative state was found to be stable in the gap (though the crossing (0/−1) lies only 0.09 eV inside the conduction band).", "At a charge of 0, with two unpaired electrons and 82% of the atoms' spin on one Ni, it has 4 Se at 2.42 Å, where Cd had 4 Se at 2.64 Å. At a charge of +1, with three unpaired electrons and 61% of the atoms' spin on one Ni, it has 4 Se at 2.37 Å, where Cd had 4 Se at 2.64 Å.", "At a charge of +1 the defect can capture an electron from the conduction-band bottom, which frees 1.33 eV. The atoms then move, by 2.9 amu^½ Å in mass-weighted distance, and give 0.23 eV to phonons, so the emission peaks at 1.10 eV. Of that relaxation, 0.08 eV is the correction for the cell's size, mostly for the ions' polarisation beyond it. The motion and its forces are only those within the cell. By the forces that set off that motion, the phonons' mean energy is 20 meV, and so the Huang–Rhys factor is 12. That makes the band 0.16 eV wide at half its height in the cold, and 0.26 eV at 300 K. The two states' parabolas cross 1.3 eV up, which is the classical barrier to capture without light. Any error in HSE06's gap passes into these energies. Stiff modes rule the phonons' mean energy, so the Huang–Rhys factor is a lower bound. This isn't the light of a transition within Ni's own d or f shells, which wasn't calculated. In our tests in GaN, this method's emission peaks were 0.15 to 0.9 eV too low.", "With the Fermi level at the valence-band top, the formation energy is 3.46 eV at a charge of +4 and 5.17 eV at −2. By these runs those charges are never stable, and in a larger cell the defect may not keep them.", "At a charge of +2, where it isn't stable, the last carriers may be the band's own, which only so small a cell holds near the defect. The level (+1/0) lies inside r²SCAN's own valence band, and would leave the gap if it moved with that edge to HSE06's. An electron that might trap itself beside it wasn't sought. Places off the site weren't searched at a charge of 0, and so small an ion may lie lower at one. Only the nearest neighbours are listed, so longer bonds may be left out.", "The remaining notes are on the crystal's structure and ground state.", "At its size, the gap in r²SCAN+rVV10 is typically 20 to 40% too narrow, by our tests, and can be under half the real one."]}, "run_times": {"this_property": ["Our DFT code, r²SCAN single point, 2 runs (4 atoms): 6 s (108 k-points) and 7 s (486 k-points) on 4 vCPUs (AMD EPYC).", "Our DFT code, r²SCAN single point with band energies, 3 runs (4 atoms): from 5 s (108 k-points, bands at 3 k-points) to 8 s (108 k-points, bands at 64 k-points) on 4 vCPUs (AMD EPYC), summing to 20 s.", "Our DFT code, HSE06 single point (4 atoms, 196 k-points): 13 s on 16 vCPUs (AMD EPYC).", "Our DFT code, r²SCAN DFPT Γ-point phonons, permittivity and Born charges with their ground state (4 atoms, 245 k-points, 700-point k-mesh for the density and further k-points of its own for the field's response): 83 s on 4 vCPUs (AMD EPYC).", "pydefect, finite-size charge corrections, 43 runs: 2 to 3 s each on 4 vCPUs, summing to 1.8 min.", "Its runs, timed or not, include those on the perfect crystal, and any on an element, but not those behind its hull of competing phases."]}}